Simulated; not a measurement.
{"formula": "K3Tb2ErO6", "space_group": "C2/m", "property": "refractive index and optical absorption", "method": {"name": "r²SCAN by independent particles, moved to HSE06's gap, without excitons, local fields, phonons or spin–orbit coupling", "program": "our DFT code", "known_error": "We have no test with 4f electrons held in the core, and in our tests on 54 other crystals with direct gaps over 1.2 eV, it missed the refractive index measured below the gap by 3% on average."}, "notes": ["The 4f electrons of Tb and Er are held in the core, so every transition from or to them is missing, and the real crystal can absorb light below these onsets.", "Coordinates of k are in the reciprocal axes of the conventional cell.", "The remaining notes are on the crystal's structure and ground state.", "Tb and Er are calculated as trivalent, with their 4f electrons held in the core, so those moments and levels are left out. Their PAW files are pslibrary's, regenerated with an added f projector that was set by agreement with VASP.", "Tb's filled 4f level can really lie above the anions' bands, and narrow the gap greatly.", "The gap in r²SCAN is usually too narrow, unless a real 4f level lies inside it."], "values": {"refractive_index_at_long_wavelengths": 1.81, "electronic_permittivity": 3.26, "refractive_index_at_589_nm": 1.83, "refractive_index_at_589_nm_by_polarisation": {"perpendicular to the ab plane": 1.78, "along a": 1.86, "along b": 1.86}, "birefringence_at_long_wavelengths": 0.073, "birefringence_at_589_nm": 0.078, "abbe_number": 42, "onset_of_direct_absorption_at_1_per_μm_eV": 5.73, "onset_above_band_gap_eV": 0.21, "onset_of_direct_absorption_at_10_per_μm_eV": 5.86, "direct_absorption_at_589_nm_per_μm": 0, "efficiency_of_an_ideal_solar_cell_0.5_μm_thick_by_direct_absorption_percent": 0.0}, "structure": {"cell": {"a": 5.984, "b": 10.364, "c": 6.508, "beta": 107.84}, "sites": [["K", "2a", 0, 0, 0], ["K", "4g", 0, 0.3339, 0], ["Tb", "4h", 0, 0.1667, 0.5], ["Er", "2d", 0, 0.5, 0.5], ["O", "4i", 0.2332, 0, 0.6862], ["O", "8j", 0.2265, 0.3356, 0.6864]], "relaxed_in": "r²SCAN", "starting_structure": "a calculated one from the Alexandria database"}, "ground_state": {"method": "r²SCAN", "program": "our DFT code", "energy_above_hull_meV_per_atom": 1, "magnetic_order_without_4f_moments": "none"}, "notes_on_the_results": {"notes": ["Every transition is moved up by 1.05 eV, which makes the least direct gap 5.64 eV, as in HSE06. The band gap in HSE06 is 5.52 eV, and without phonons nothing is absorbed between the two.", "The transition across r²SCAN's least direct gap, at the zone-boundary point k = (0.5, 0.5, −0.5), is weak: its Kane energy 2|p|²/m is 0.02 eV, as a mean over polarisations. That is summed over the 2 transitions within about 0.03 eV of the lowest. The first transition at that point whose mean Kane energy is 1 eV or more lies 0.12 eV higher.", "Up to 13 eV, the mean ε₂, smoothed by 0.1 eV, has peaks of 2.9 at 7.0 eV, 2.9 at 8.4 eV, 4.1 at 10.2 eV and 4.0 at 10.9 eV.", "The onsets share the error of HSE06's gap. In our tests on crystals other than halides to which it gave 4 to 6 eV, HSE06 missed 14 measured band gaps by 0.4 eV on average, nearly always too narrow, and 28 edges of absorption by as much, either way."]}, "run_times": {"this_property": ["Our DFT code, HSE06 single point with band energies (12 atoms, 30 k-points, bands at 6 k-points): 49 s on 16 vCPUs (Intel Xeon).", "Our DFT code, r²SCAN single point with independent-particle optics (12 atoms, 100 k-points, 103 bands, k·p interpolation between the k-points): 68 s on 4 vCPUs (Intel Xeon).", "Our DFT code, r²SCAN single point with independent-particle optics (12 atoms, 100 k-points, 1 k-point for the optics, 40 empty bands): 24 s on 4 vCPUs (Intel Xeon).", "Together these used 19 vCPU-minutes."]}}